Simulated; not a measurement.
{"property": "migration barrier of a dopant or an impurity", "host": "TiSi2", "host_structure": "C54", "guest": "Pt", "defect": "Pt on a site of Ti, paired with a vacancy of Ti", "definition": "The highest point of the lowest path that was found on which the guest can travel without end in at least one direction, counted from the defect's lowest form (a form is a relaxed local minimum). As for diffusion in equilibrium, the path needn't pass through that form, though a guest that starts there has to get out of it first. Only paths on which the vacancy stays within 4.9 Å of the guest's site count, so the path has any way that the vacancy needs round the guest as well as their exchange. At most one host atom may be on a site of another element, and it has to stay near the guest. It leaves out the energy to form the vacancy.", "method": "Plane-wave PAW DFT in our DFT code, on the host's r²SCAN lattice, with the supercell fixed and all atoms free. Forms were relaxed from many starts and joined by climbing-image elastic bands, in r²SCAN at 420 eV, in 96 sites with 2×2×2 k-points. In all it took 29 relaxations and 53 bands in r²SCAN. r²SCAN's barrier is from single points on the deciding structures, at 520 eV with 4×4×4 k-points. It has no spin polarisation. There is no zero-point, thermal, spin–orbit or added dispersion term.", "known_errors": "r²SCAN missed 10 measured activation energies of solutes in Cu and Al by 0.23 eV on average (at worst 0.56 too low). No other host was checked. The search can miss a lower form or path. A second one, with other random starts and twice the effort, moved 3 of 97 barriers by over 0.1 eV. VASP, on the same structures, came within 0.02 eV of 18 r²SCAN barriers of closed-shell defects in hosts with a gap, on average, and 0.11 at worst.", "migration_barrier_eV": {"r2SCAN": 4.44}, "r2SCAN_barrier_is_for_travel": "along [0 1 1]", "highest_hop_in_which_the_guest_moves": {"top_over_the_lowest_form_eV": {"r2SCAN": 2.3}, "top_over_its_own_lower_end_in_r2SCAN_as_relaxed_eV": 2.32}, "directions": {"about": "These are r²SCAN's as relaxed, and those by extent count from form A. Directions and planes are in the conventional cell, and stand for their equivalents, which together may span more dimensions than one path does. All but the lowest had a lighter search, and so are upper bounds.", "r2SCAN_barriers_by_extent_of_travel_eV": {"along [0 1 1]": 4.37, "in all three dimensions": 4.42}}, "path": {"about": "Structures and energies here are r²SCAN's as relaxed, before the final single points, and energies count from form A. A letter stands for all of a form's copies by symmetry, and a hop may be taken either way. Up to five of the lowest forms are listed, with those on the path. Other atoms than those named may lie well off their sites.", "forms": {"A": {"r2SCAN_energy_eV": 0.0, "is": "Pt on a site of Ti, with a site of Ti empty 3.2 Å from its own. Nearest to the guest are 10 Si at 2.52 to 2.97 Å."}, "B": {"r2SCAN_energy_eV": 0.31, "is": "Pt on a site of Ti, with a site of Ti empty 4.9 Å from its own. Nearest to the guest are 10 Si at 2.56 to 2.95 Å and at least 2 Ti at 3.17 to 3.18 Å."}, "C": {"r2SCAN_energy_eV": 0.31, "is": "Pt on a site of Ti, with a site of Ti empty 4.8 Å from its own. Nearest to the guest are 4 Si at 2.52 to 2.59 Å and 6 Si at 2.81 to 3.07 Å."}, "D": {"r2SCAN_energy_eV": 0.39, "is": "Pt on a site of Ti, with a site of Ti empty 4.8 Å from its own. Nearest to the guest are 4 Si at 2.56 to 2.57 Å, 6 Si at 2.86 to 2.93 Å and 4 Ti at 3.18 to 3.20 Å."}, "E": {"r2SCAN_energy_eV": 0.51, "is": "Pt on a site of Ti, with a site of Ti empty 4.7 Å from its own. Nearest to the guest are 9 Si at 2.52 to 2.98 Å and 1 Ti at 3.12 Å."}}, "hops": [{"hop": 1, "between": ["A", "B"], "largest_moves": "Ti by 3.3 Å", "r2SCAN_energies_along_it_eV": [0.0, 0.46, 1.85, 3.49, 4.22, 3.87, 2.87, 1.23, 0.6, 0.31]}, {"hop": 2, "between": ["E", "B"], "largest_moves": "Ti by 3.3 Å", "r2SCAN_energies_along_it_eV": [0.51, 0.8, 1.94, 3.15, 3.77, 4.09, 3.65, 2.15, 0.61, 0.31]}, {"hop": 3, "between": ["E", "C"], "largest_moves": "Ti by 3.3 Å", "r2SCAN_energies_along_it_eV": [0.51, 0.74, 1.47, 3.18, 3.96, 4.37, 3.69, 1.97, 0.59, 0.31], "is_the_highest": true}, {"hop": 4, "between": ["A", "C"], "largest_moves": "Ti by 3.2 Å", "r2SCAN_energies_along_it_eV": [0.0, 0.66, 2.42, 3.5, 4.03, 3.86, 3.23, 2.11, 0.61, 0.31]}, {"hop": 5, "between": ["A", "A"], "largest_moves": "Pt by 3.1 Å", "r2SCAN_energies_along_it_eV": [0.0, 0.23, 0.83, 1.68, 2.32, 1.68, 0.84, 0.23, 0.0]}], "a_sequence_of_hops_that_repeats": [1, 2, 3, 4, 5], "at_the_highest_saddle": "Nearest to the guest are 10 Si at 2.52 to 3.01 Å and 1 Ti at 3.14 Å."}, "r2SCAN_as_relaxed_by_sites_in_the_supercell_eV": {"96": 4.37}, "structures": {"about": "The cells are the host's r²SCAN ones. The atoms are those within 4.5 Å of the guest, in Å from it, as r²SCAN relaxed them. The saddle needn't lie beside the lowest form.", "space_group": "Fddd (70)", "conventional_cell_ang": [[4.78, 0.0, 0.0], [0.0, 8.231, 0.0], [0.0, 0.0, 8.519]], "supercell_ang": [[0.0, 8.231, -8.519], [0.0, -8.231, -8.519], [-9.56, 8.231, 0.0]], "lowest_form": ["Pt 0.00 0.00 0.00", "Si 1.26 -0.73 -2.06", "Si -1.20 0.86 -2.08", "Si -1.20 -0.76 2.15", "Si 1.23 0.80 2.15", "Si -0.07 -2.77 -0.03", "Si -2.38 -1.48 -0.07", "Si -2.46 1.45 0.08", "Si 2.52 -1.38 0.09", "Si 2.50 1.46 0.00", "Si 0.03 2.96 0.04", "Ti 1.20 -2.04 2.15", "Ti 1.20 2.11 -2.09", "Ti -1.16 2.13 2.18", "Si 1.19 -3.33 -2.12", "Si -1.17 -3.34 2.17", "Si -1.18 3.40 -2.10", "Si -3.54 -0.67 -2.11", "Si 1.23 3.41 2.16", "Si 3.59 0.73 -2.11", "Si -3.55 0.74 2.17", "Si 3.61 -0.66 2.19", "Si -0.08 -1.38 -4.12", "Si 0.02 1.35 -4.21", "Si 0.03 -1.29 4.30"], "highest_saddle": ["Pt 0.00 0.00 0.00", "Si 1.14 -0.74 -2.12", "Si 1.14 0.84 2.13", "Si -1.32 -0.75 2.11", "Si -2.43 1.00 0.14", "Si -1.35 1.04 -2.11", "Si 2.41 -1.36 0.04", "Si 2.39 1.47 -0.02", "Si -0.09 -2.84 -0.02", "Si -0.13 2.99 0.00", "Si -2.63 -1.47 -0.07", "Ti 1.10 -2.03 2.12", "Ti -1.27 -1.99 -2.13", "Ti 1.14 2.14 -2.13", "Ti -1.29 2.11 2.09", "Si 1.11 -3.31 -2.15", "Si -1.30 -3.34 2.09", "Si 3.51 -0.64 2.14", "Si 3.50 0.78 -2.12", "Si 1.12 3.43 2.14", "Si -3.70 -0.65 -2.17", "Si -1.01 3.57 -2.26", "Ti -3.00 3.02 -1.07", "Si -3.71 0.79 2.21", "Si -0.06 -1.24 4.24", "Si -0.10 -1.25 -4.27", "Si -0.08 1.40 -4.25", "Si -0.10 1.40 4.26"]}, "warnings_in_any_run_including_those_set_aside": {"cutoff_below_recommended": "The cutoff of 420 eV is below the recommended 500 eV.", "neb_electronic_states": "The barrier may be based on energies from two different electronic states.", "neb_end_point": "The last end point is at least 1.503 eV higher than another geometry on the same side of the energy maximum, so the barrier from this end point is underestimated."}, "run_times": ["a stretch of the search, which is many r²SCAN relaxations and elastic bands, in our DFT code, 4 runs (95 atoms): 1,839 to 7,069 s each on 16 vCPUs (AMD EPYC).", "r²SCAN single point, at the higher cutoff and on the finer mesh, in our DFT code, 8 runs (95 atoms): 152 to 199 s each on 16 vCPUs (AMD EPYC)."]}